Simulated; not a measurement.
{"formula": "PdPt9Cu2", "space_group": "P4/mmm", "property": "plasma frequency and Fermi velocity", "method": {"name": "r²SCAN", "program": "The DFT code and BoltzTraP2 26.3.1", "known_error": "In our tests on 28 metals, its plasma frequencies missed the measured ones by 13% in the median and were mostly too high, most of all in the magnets Fe and FeSn, at 1.7 and 2.6 times the measured."}, "notes": ["BoltzTraP2 interpolated the bands from 5040 irreducible k-points. The sums over the Fermi surface are at 300 K, without spin–orbit coupling. The plasma frequency is Drude's, unscreened. All electrons are taken to have one mean free path λ, which isn't calculated. Correlations that make electrons heavier are left out."], "structure": {"cell": {"a": 3.875, "c": 11.717}, "sites": [["Pd", "1a", 0, 0, 0], ["Pt", "1c", 0.5, 0.5, 0], ["Pt", "2e", 0, 0.5, 0.5], ["Pt", "2h", 0.5, 0.5, 0.3364], ["Pt", "4i", 0, 0.5, 0.1724], ["Cu", "2g", 0, 0, 0.3357]], "relaxed_in": "r²SCAN", "starting_structure": "a calculated one from the Alexandria database"}, "values": {"plasma_frequency_eV": 5.53, "rms_fermi_velocity_1e5_m_per_s": 4.34, "resistivity_times_mean_free_path_1e-16_ohm_m2": 7.86, "lowest_plasma_frequency_eV": 5.09, "highest_plasma_frequency_eV": 5.74, "resistivity_times_mean_free_path_along_best_axis_1e-16_ohm_m2": 7.42, "resistivity_times_mean_free_path_along_worst_axis_1e-16_ohm_m2": 8.91}, "ground_state": {"method": "r²SCAN", "program": "dft", "energy_above_hull_meV_per_atom": 0, "magnetic_order": "none"}, "notes_on_the_results": {"notes": ["The plasma frequency is 5.74 eV in the ab plane and 5.09 along c, with a root mean square of 5.53. On their own k-mesh, these sums have 0.91 states per eV and atom at the Fermi level.", "The resistivity times λ is 7.42 × 10⁻¹⁶ Ω m² in the ab plane and 8.91 along c, with a harmonic mean of 7.86."]}, "run_times": {"this_property": ["r²SCAN single point with band energies (12 atoms, 256 k-points, bands at 56 k-points): 25 s on 4 vCPUs (Intel Xeon).", "r²SCAN single point with band energies, 19 runs (12 atoms, 256 k-points): from 11 s (bands at 126 k-points) to 33 s (bands at 720 k-points) on 16 vCPUs, summing to 7.5 min.", "BoltzTraP2, band interpolation and Boltzmann transport, 5 runs (12 atoms): from 4 s (12 bands, 56 irreducible k-points) to 25 s (13 bands, 1,836 irreducible k-points) on 4 vCPUs (AMD EPYC), summing to 49 s.", "BoltzTraP2, band interpolation and Boltzmann transport (12 atoms, 13 bands, 5,040 irreducible k-points): 2.2 min on 32 vCPUs (AMD EPYC).", "Together these used 3.3 vCPU-hours."]}}